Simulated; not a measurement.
{"formula": "Sr2La3CoFe4O15", "space_group": "R3m", "property": "orbital make-up of the electronic states", "method": {"name": "r²SCAN+U (U = 2.3 eV on Co and 2.5 eV on Fe), with Löwdin's projections of the states", "program": "our DFT code", "known_error": "In our tests on eleven compounds of Cr to Ni, VASP's U, which acts on other orbitals than our DFT code's, gave the d states 1 to 9 points more of the valence edge, in one made the lowest empty state another band's, and moved the d states' centre up by up to 0.4 eV and the anion's p down by up to 0.6 in the five where those were compared, while another choice of orbitals often changes a share by 10 to 60% of itself."}, "notes": ["Our DFT code projects the states on free atoms' orbitals, made orthogonal by Löwdin's method, and our own script averages over energy, so counts and shares are approximate.", "A shell's centre is the mean energy of the middle 80% of its filled states, over all its element's atoms, and its marks are the means around their 10% and 90% points. Its count includes its share of the bonds, so a formally empty shell has one too.", "What a shell has below the lowest energy that is counted, as in the 2s bands of N, O and F, is left out, so its count can be short.", "Energies are from the Fermi level, and states are counted down to −12 eV. A shell may have gaps between its marks, so its centre is a mean and needn't be a level. Weight in a distant band can pull a mark far out, and the centre too.", "The U lowers the filled states of the shell that it acts on and raises the empty ones, so these figures depend on its size.", "Densities of states are of both spins, and are converged to about 5%, except beside narrow peaks and in dips. Those at the Fermi level are averaged over about 0.1 eV, so beside a steep edge they take in its tail.", "The rest of the states lies in shells that aren't named, such as most elements' outer s, or in no orbital, as between the atoms. Most metals' empty p shells aren't projected on, so their neighbours' counts and shares take in part of that weight.", "The empty d shell of Sr is projected on for the shares, and not for the counts.", "The d shells of Sr and La are wide enough to take in part of the neighbours' states, so their weight in the filled states and at the Fermi level can be too high.", "The f shell of La is empty in the free atom, so its count is mixed in from other states, and its weight in the filled states and at the Fermi level depends much on the projection.", "The remaining notes are on the crystal's structure and ground state.", "r²SCAN+U can choose the wrong magnetic order, or give one to a crystal that really has none."], "caution": "The crystal's structure or ground state is in some doubt; see the notes after the results.", "structure": {"cell": {"a": 5.465, "c": 33.493}, "sites": [["Sr", "3a", 0, 0, 0], ["Sr", "3a", 0, 0, 0.2045], ["La", "3a", 0, 0, 0.3975], ["La", "3a", 0, 0, 0.605], ["La", "3a", 0, 0, 0.8021], ["Co", "3a", 0, 0, 0.3016], ["Fe", "3a", 0, 0, 0.1017], ["Fe", "3a", 0, 0, 0.5027], ["Fe", "3a", 0, 0, 0.701], ["Fe", "3a", 0, 0, 0.9036], ["O", "9b", 0.163, 0.837, 0.3348], ["O", "9b", 0.1642, 0.8358, 0.7375], ["O", "9b", 0.1652, 0.8348, 0.5342], ["O", "9b", 0.1713, 0.8287, 0.1357], ["O", "9b", 0.1683, 0.8317, 0.9352]], "relaxed_in": "r²SCAN+U (U = 2.3 eV on Co and 2.5 eV on Fe)", "starting_structure": "a calculated one from the Materials Project"}, "values": {"filled_shells": {"La 5d": {"electrons_per_atom": 1.1, "centre_eV": -3.2, "lower_mark_eV": -5.5, "upper_mark_eV": -1.4}, "La 4f": {"electrons_per_atom": 0.2, "centre_eV": -2.24, "lower_mark_eV": -4.8, "upper_mark_eV": -0.9}, "Co 3d": {"electrons_per_atom": 7.1, "centre_eV": -2.14, "lower_mark_eV": -4.4, "upper_mark_eV": -0.3}, "Fe 3d": {"electrons_per_atom": 5.6, "centre_eV": -5.89, "lower_mark_eV": -7.4, "upper_mark_eV": -2.0}, "O 2p": {"electrons_per_atom": 5.0, "centre_eV": -2.83, "lower_mark_eV": -5.6, "upper_mark_eV": -0.9}}, "states_at_the_fermi_level_per_eV_per_atom": 0.042, "mean_states_per_eV_per_atom_in_ranges_from_the_fermi_level": {"−1.5 to 0 eV": 0.62, "−0.3 to 0 eV": 0.32, "0 to 0.3 eV": 0.025, "0 to 1.5 eV": 0.075}, "shares_at_the_fermi_level_percent": {"O 2p": 72, "Fe 3d": 20, "Co 3d": 4, "the rest": 3}, "states_at_the_fermi_level_per_eV_per_atom_of_its_element": {"Sr 4d": 0.001, "La 5d": 0.001, "La 4f": 0.001, "Co 3d": 0.039, "Fe 3d": 0.053, "O 2p": 0.051}}, "ground_state": {"method": "r²SCAN+U", "program": "our DFT code", "energy_above_hull_meV_per_atom": 23, "magnetic_order": "antiferromagnetic", "kind_of_order_is_decided_in_this_method": false}, "notes_on_the_results": {"notes": ["Within 1.5 eV of the Fermi level the density of states, per eV and atom and averaged over about 0.1 eV, is highest (0.96) at the lower end of that range. Within 1.5 eV of the Fermi level it is lowest (0.025) at +0.10 eV.", "The remaining notes are on the crystal's structure and ground state.", "The magnetic order is undecided, since a last start reached a state below the one that is given, and no other orders were tried there.", "Against the structure on which the magnetic orders were first compared, the lowest one's relaxation shifts atoms by up to 0.05 Å.", "Relaxed from bonds that are long and short in turn from ion to ion, which the starting structure's symmetry forbids, the crystal reaches a state with opposed spins that lies 68 meV per Co or Fe atom below the state that is given. That shifts atoms by up to 0.29 Å, and the gain includes any tilts or other moves that come with it. So it would distort, and the values are the undistorted crystal's.", "The electrons with a U may settle in several states, and this is the lowest that a search found in this cell.", "The crystal comes out as a metal with its U, which suits insulators: a U favours moments, and an order of charges or orbitals that would open a gap can be missed."]}, "run_times": {"this_property": ["Our DFT code, r²SCAN+U single point with density of states, 2 runs (50 atoms, 8×8×8 k-mesh, 14×14×14 k-mesh for the density of states, spin-polarised): 25 to 26 min each on 32 vCPUs (AMD EPYC).", "Of these, the runs added for the analysis of the shells (methods run: r²SCAN+U) used 14 vCPU-hours.", "Of these, the runs added for the analysis of the Fermi level (methods run: r²SCAN+U) used 13 vCPU-hours.", "A calculation may also rest on runs that weren't added for it."]}}